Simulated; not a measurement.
{"formula": "Sr2Rh4GaGe3", "space_group": "P-4m2", "property": "relaxed structure and formation energy", "method": {"name": "r²SCAN", "program": "dft", "known_error": "On alloys and other crystals with few anions or none in our tests, it missed measured formation enthalpies by 0.05 eV per atom and volumes by 1.5% on average. Its competing phases and elements may have used any of our builds. Put on one zero, their energies agreed within 0.13 meV per atom in nine of ten, but about one magnetic run in fifty ended in another state."}, "notes": ["A learned potential took the relaxation's first steps, and DFT finished it. No distortion of lower symmetry was looked for, except any that an order of spins or orbitals brings, so the crystal may be unstable against one.", "The hull is built from a list of measured and predicted phases of these elements, in the same method. Most of those were relaxed by a learned potential and then loosely by DFT, which in a few left the potential's cell as it was.", "In our tests the cohesive energies of 22 transition metals missed by 0.4 eV per atom on average, and a compound carries its elements' errors in proportion.", "The states at the Fermi level are averaged over about 0.1 eV.", "A label such as Rh1 counts that element's sites, in the structure's order.", "The formation energy is relative to fcc Sr (ferromagnetic in r²SCAN, unlike the real metal; the moments lower that metal by about 8 meV per Sr atom), fcc Rh, α-Ga and diamond Ge.", "Our list of phases has no other structure of this formula, so none was compared."], "structure": {"cell": {"a": 4.267, "c": 10.274}, "sites": [["Sr", "2g", 0, 0.5, 0.2501], ["Rh", "1a", 0, 0, 0], ["Rh", "1b", 0.5, 0.5, 0], ["Rh", "2g", 0, 0.5, 0.6286], ["Ga", "1c", 0.5, 0.5, 0.5], ["Ge", "1d", 0, 0, 0.5], ["Ge", "2g", 0, 0.5, 0.8764]], "relaxed_in": "r²SCAN", "before_relaxation": {"source": "a calculated one from the Alexandria database", "space_group": "P-4m2", "cell": {"a": 4.313, "c": 10.304}, "sites": [["Sr", "2g", 0, 0.5, 0.249], ["Rh", "1a", 0, 0, 0], ["Rh", "1b", 0.5, 0.5, 0], ["Rh", "2g", 0, 0.5, 0.6291], ["Ga", "1c", 0.5, 0.5, 0.5], ["Ge", "1d", 0, 0, 0.5], ["Ge", "2g", 0, 0.5, 0.8759]]}}, "values": {"formation_energy_eV_per_atom": -0.775, "energy_above_hull_meV_per_atom": 55, "cohesive_energy_eV_per_atom": 4.76, "band_gap_eV": 0.0, "states_at_fermi_level_per_eV_per_atom": 0.44, "unenhanced_sommerfeld_coefficient_mJ_per_K2_per_mol_of_atoms": 1.05, "density_g_per_cm3": 7.76, "volume_Å3_per_atom": 18.7, "magnetic_order": "none", "dimensions_of_bonding": 3, "is_polar": false, "nearest_neighbours_Å": {"Rh–Ge": 2.48, "Rh–Ga": 2.51, "Sr–Rh": 3.26}, "neighbours": {"Sr": "8 Rh (4 at 3.26 and 4 at 3.34 Å), 6 Ge (4 at 3.28 and 2 at 3.34 Å) and 2 Ga at 3.34 Å [1 more Ge at 3.84 Å]", "Rh1 and Rh2": "4 Ge at 2.48 Å, 4 Rh at 3.02 Å and 4 Sr at 3.34 Å", "Rh3": "2 Ga at 2.51 Å, 3 Ge (2 at 2.51 and 1 at 2.55 Å) and 4 Sr at 3.26 Å", "Ga": "4 Rh at 2.51 Å, 4 Ge at 3.02 Å and 4 Sr at 3.34 Å", "Ge1": "4 Rh at 2.51 Å, 4 Ga at 3.02 Å and 4 Sr at 3.34 Å [distorted cuboctahedron]", "Ge2": "5 Rh (4 at 2.48 and 1 at 2.55 Å) and 4 Sr at 3.28 Å [1 more Sr at 3.84 Å]"}, "shortest_distances_of_other_pairs_Å": {"Ge–Ge": 3.94}, "lowest_mixture_of_other_formulas": [{"formula": "SrRh2Ge2", "space_group": "I4/mmm", "share_of_atoms": 0.75, "formation_energy_eV_per_atom": -0.85, "structure_is_from": "the Materials Project"}, {"formula": "SrRh2Ga2", "space_group": "Fddd", "share_of_atoms": 0.25, "formation_energy_eV_per_atom": -0.768, "structure_is_from": "the Materials Project"}], "energy_above_that_mixture_meV_per_atom": 55}, "notes_on_the_results": {"notes": ["No lower state came from starting with parallel or opposed spins."]}, "run_times": {"relaxation_and_ground_state": ["The learned potential PET-MAD, first guess at the structure, which DFT may not use (10 atoms): 18 s on 4 vCPUs (AMD EPYC).", "r²SCAN single point, 8 runs (10 atoms): from 13 s (192 k-points, light settings) to 35 s (192 k-points, spin-polarised, light settings) on 4 vCPUs (AMD EPYC), summing to 3.0 min.", "r²SCAN single point, 4 runs (20 atoms, spin-polarised, light settings): from 19 s (98 k-points) to 37 s (96 k-points) on 16 vCPUs (AMD EPYC), summing to 97 s.", "r²SCAN relaxation (10 atoms, 196 k-points, 6 steps): 31 s on 4 vCPUs (AMD EPYC).", "r²SCAN single point with band energies (10 atoms, 256 k-points, bands at 126 k-points): 16 s on 16 vCPUs (AMD EPYC).", "Together these used 45 vCPU-minutes."]}}